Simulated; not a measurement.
{"formula": "Ti4ZnC2As", "space_group": "P-6m2", "property": "optical response and colour of a metal", "method": {"name": "r²SCAN", "program": "dft", "known_error": "In our tests on 21 metals, its reflectance near 633 nm missed the measured one by 4 percentage points in the median, but by 19 to 28 in copper, TiN and AuAl₂, and in an earlier test by 38 in VN."}, "notes": ["The spectrum is that of independent particles, without local fields or spin–orbit coupling. The free electrons' damping isn't calculated, but taken as 0.1 eV. The transitions between bands are smeared by 0.1 eV, and their lifetimes, which would smooth peaks and dips, are left out.", "A reflectance is a flat surface's at normal incidence, and the colour is that of its mirror reflection in daylight. They and ε are means over polarisations. The film is free-standing and has that mean ε, and the sunlight is AM1.5G. The sphere is far smaller than the wavelength, and a value for a range is a mean over photon energy.", "The lowest plasmon is taken as the first energy at which ε₁ rises through zero with an ε₂ under 2, or under 5 if that zero is sharp. The strongest peak of energy loss can lie far higher. Over 8 eV ε₁ often grazes zero, so the plasmon can be many eV wide, and another zero could have counted. Its energy hasn't been tested against measurement."], "structure": {"cell": {"a": 3.117, "c": 12.841}, "sites": [["Ti", "2g", 0, 0, 0.3507], ["Ti", "2h", "1/3", "2/3", 0.173], ["Zn", "1a", 0, 0, 0], ["C", "2i", "2/3", "1/3", 0.2603], ["As", "1d", "1/3", "2/3", 0.5]], "relaxed_in": "r²SCAN", "starting_structure": "a calculated one from the Open Quantum Materials Database"}, "values": {"unscreened_plasma_energy_of_free_electrons_eV": 3.57, "least_unscreened_plasma_energy_over_polarisations_eV": 2.01, "polarisation_of_plasmon_and_onset": "across c", "lowest_plasmon_eV": 17.44, "interband_onset_eV": null, "reflectance_percent": {"450 nm": 45, "550 nm": 46, "633 nm": 46, "650 nm": 46}, "permittivity_at_633_nm": {"ε1": 3.4, "ε2": 15}, "interband_ε2": {"0.5 eV": 91, "0.75 eV": 47, "1 eV": 31, "1.25 eV": 18, "1.5 eV": 17, "2 eV": 15, "3 eV": 15, "5 eV": 12}, "colour_CIELAB": {"L*": 73, "a*": 0, "b*": 1, "C*": 1}, "sunlight_absorbed_by_an_opaque_piece_percent": 46, "daylight_through_a_10_nm_film_percent": 29, "width_of_hyperbolic_range_eV": 0.0, "absorption_of_a_small_sphere_in_water_um2_per_um3": {"400 to 700 nm": 15, "700 to 1350 nm": 7.0}, "mean_interband_ε2_from_800_to_2500_nm": 36}, "ground_state": {"method": "r²SCAN", "program": "dft", "energy_above_hull_meV_per_atom": 104, "magnetic_order": "none"}, "notes_on_the_results": {"notes": ["The free electrons' plasma energy is 3.57 eV (4.1 across c and 2.0 along c). The plasmon is given for light polarised across c, where the crystal conducts best. That polarisation's ε₁ first rises through zero at 1.59 eV, but with an ε₂ of 15 that is too damped to count as a plasmon. The lowest zero that is sharp, or has little loss, is the plasmon at 17.44 eV.", "Up to 8 eV, the mean ε₂ of the transitions between bands has a local peak of 14 at 5.4 eV. For light polarised across c, the ε₂ of the transitions between bands is already over 1 at 0.3 eV, the lowest energy that is looked at, so no onset is given. A clear window, in which it stays under 1 just above the plasmon, is looked for only where the plasmon lies under 5 eV.", "The absorption of a small sphere of it in water has no strong, clear peak between 0.5 and 5 eV, but rises to 36 μm² per μm³ by 5 eV. The sphere's plasmon needs ε₁ near −3.5 and a small ε₂.", "From 1.17 eV to 1.59 eV, ε₁ is negative for one polarisation and positive for another, and that is the widest of several such stretches. But to count as hyperbolic it has to be larger in size than ε₂ in both, and no such range is 0.05 eV wide. Within that stretch it comes nearest at 1.32 eV, where ε is −9.8 + 17i across c and 9.8 + 20i along c."]}, "run_times": {"this_property": ["r²SCAN single point with independent-particle optics (8 atoms, 784 k-points, 98 bands, k·p interpolation between the k-points): 80 s on 4 vCPUs (Intel Xeon)."]}}